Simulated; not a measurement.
{"material": "amorphous SiO₂/largely crystalline HfO₂ with an oxide layer of 50% Ga and 50% Gd", "family": "dipole layers between amorphous silica and largely crystalline hafnia", "design": {"dopant": "Ga", "codopant": "Gd", "share": 50}, "added_cations_1e14_per_cm2": {"Ga": 3.63, "Gd": 3.63}, "method": "Learned potentials made this structure. NEP89 quenched the two films, and PET-MAD relaxed them, and then, with every mass set to 25 u, melted the middle of the stack at 5000 K, held it at 3200 K for 4.5 ps, cooled it to 1400 K in 9 ps and then to 100 K, and relaxed it. r²SCAN in VASP at 420 eV (PAW, Γ point, dipole correction) then relaxed it for up to 12 steps, towards 0.12 eV/Å. Atoms tagged 0 stayed where the potentials put them, and those tagged 2 moved as one body. A threshold shift is the vacuum step of a blank, which is the same stack with a layer of HfO₂, less this stack's. The learned potential is poor for open 4f shells, so it melted Y in place of Gd, and only the DFT relaxation tells the two apart. There Gd is trivalent, with its 4f electrons held in the core, so their levels are left out of the gap. Our DFT code has no PAW file of Eu, Gd or Yb with 4f in the core, so VASP calculated these cells. The undoped ones are our DFT code's.", "check_against_measurements": "This method missed its check: for six elements, differences between mean shifts were 0.32 V off, where 0.25 was allowed and predicting no change gives 0.44. That supports a large change's direction, and not its size. The other quantities are unchecked. No measured shift was compared for Ga. Measured with Gd alone, in other stacks: about −0.35 V from a cap of unknown dose, though +0.11 V without the gate's silicon overlayer (Caraveo-Frescas et al., Applied Physics Letters, 2012).", "limits": "There is no silicon channel, gate metal or fixed charge, and the layer was put at the interface by hand. The potentials have no explicit long-range electrostatics. PET-MAD's energies favour large dipoles more than r²SCAN's do, so it probably exaggerates differences between layers. The slab's free faces can set its gap. The melt's height is fixed by an assumed volume for each oxide, which the added thickness mostly repeats.", "note": "This is one small glass. Its step scatters from glass to glass by 0.6 to 1.2 V, depending on the layer, so only the mean of many is a prediction. A state's shares are of its weight inside VASP's PAW spheres, and another division would give other shares.", "zero_of_the_shifts": "The blank only adds HfO₂ to HfO₂, which should shift nothing, yet its vacuum step lies 0.26 ± 0.05 V from that of the stack with no layer, for an unknown cause. So the zero of these shifts is unsure by about that much, and those from the blank were mostly more negative than the measured ones. This layer's mean shift is negative from the blank and positive from the stack with no layer, so the calculation doesn't show which way it moves a threshold.", "threshold_shift_of_all_cells_V": {"mean": -0.247, "standard_error": 0.072, "cells": 127, "mean_from_the_stack_with_no_layer": 0.017}, "r2SCAN": {"vacuum_step_hafnia_less_silica_eV": -0.721, "slab_gap_eV": 4.204, "highest_filled_state_shares": {"Si": 0.0, "O": 0.93, "Hf": 0.06, "Ga": 0.0, "Gd": 0.01}, "lowest_empty_state_shares": {"Si": 0.0, "O": 0.14, "Hf": 0.85, "Ga": 0.0, "Gd": 0.0}, "threshold_shift_V": -0.973, "largest_force_left_eV_per_angstrom": 0.096, "dopants": {"Ga": {"effective_coordination_number": 3.9, "oxygen_bond_angstrom": 1.863, "share_of_its_oxygens_on_Si": 0.47, "share_of_its_oxygens_on_Hf": 0.4}, "Gd": {"effective_coordination_number": 4.97, "oxygen_bond_angstrom": 2.251, "share_of_its_oxygens_on_Si": 0.37, "share_of_its_oxygens_on_Hf": 0.53}}, "Si_O_Si_bridges": 41, "oxygens_on_one_Si": 14, "O_O_bonds": 0}, "structure_from_the_learned_potentials": {"cell_angstrom": [10.5, 10.5, 29.0], "elements": "Si O O O O O Si O O O O O Si Si O Si O O O Si O O O Si O Si Si Si O O Si Si O Si Si Si O O O Si Si O Si O O Si O O O O O Si O Si O O O O Si O Si O Si O O O O O O O O O O O O O O O Hf Hf O O O O O Hf Hf Hf Hf O O O O O O O Hf O Hf Hf O Hf O Hf Hf O O O O O Hf O O O O O O Hf O O O Hf O O Hf Hf O Hf O O Hf O Hf Hf O Hf O O O O O O Hf Hf Ga Gd O Ga O Gd Gd O O Gd O O O O O O Ga O O Ga", "tags": "11011111001111111000010010000111011000100000100000101010101000101110011111122212122121211121221121222221222111211212211212111112221221221112221111111111111111111111", "positions_angstrom": [[10.408, 3.086, 11.455], [3.289, 6.775, 14.745], [5.498, 1.942, 7.848], [5.149, 7.188, 11.526], [10.373, 2.226, 12.834], [3.511, 8.141, 9.697], [2.494, 6.943, 9.39], [1.25, 0.234, 18.001], [8.62, 5.064, 6.749], [3.021, 6.167, 8.055], [4.053, 1.805, 15.092], [6.558, 4.984, 11.449], [4.825, 8.434, 10.557], [5.297, 5.713, 12.252], [1.577, 6.814, 18.59], [10.388, 7.147, 16.316], [8.542, 6.609, 11.826], [2.45, 4.68, 5.846], [6.457, 4.384, 8.077], [3.416, 8.642, 6.31], [3.221, 0.674, 7.488], [8.168, 5.783, 9.361], [1.993, 8.897, 7.105], [6.089, 3.212, 7.026], [8.946, 4.285, 14.535], [8.752, 9.887, 7.371], [2.376, 6.126, 6.54], [6.188, 8.374, 7.86], [5.011, 3.895, 6.023], [3.823, 1.481, 9.975], [2.018, 5.788, 14.584], [5.303, 1.64, 14.084], [9.232, 0.253, 6.071], [8.094, 5.322, 10.932], [2.27, 5.108, 11.922], [0.744, 7.982, 7.632], [3.233, 3.182, 7.841], [9.786, 8.64, 7.543], [1.02, 7.597, 9.163], [7.53, 5.58, 7.864], [8.826, 3.444, 6.65], [0.48, 1.343, 7.688], [0.002, 1.269, 6.129], [3.533, 9.895, 5.279], [2.356, 5.936, 10.566], [3.462, 3.5, 6.242], [7.404, 2.807, 6.178], [4.726, 8.61, 7.243], [8.807, 0.345, 8.69], [3.287, 2.171, 5.335], [1.513, 6.04, 13.034], [3.953, 1.818, 8.39], [2.3, 0.557, 12.09], [2.821, 0.724, 5.882], [1.352, 3.838, 11.495], [9.991, 2.781, 5.722], [6.23, 2.955, 14.194], [9.069, 2.975, 8.192], [6.829, 9.358, 14.859], [6.768, 6.92, 7.442], [9.789, 1.638, 8.749], [0.836, 6.633, 6.702], [3.782, 0.758, 11.501], [7.237, 9.408, 7.197], [10.058, 9.775, 12.093], [10.333, 1.991, 10.223], [9.14, 4.103, 11.234], [3.229, 7.18, 5.628], [1.272, 0.677, 5.368], [3.881, 4.886, 12.249], [5.779, 5.974, 13.779], [6.13, 8.564, 9.508], [1.422, 4.173, 18.85], [9.248, 5.452, 20.019], [8.986, 1.82, 19.944], [10.142, 5.376, 23.672], [2.085, 5.382, 23.711], [7.653, 3.634, 21.903], [2.454, 1.851, 18.431], [0.937, 0.126, 23.292], [8.981, 8.803, 19.806], [10.18, 3.625, 21.714], [2.086, 8.875, 23.711], [3.858, 3.401, 18.222], [4.887, 5.388, 23.653], [10.46, 0.134, 19.546], [3.518, 8.88, 22.176], [10.287, 3.557, 19.65], [2.903, 5.309, 18.174], [3.838, 8.791, 19.995], [4.888, 1.887, 23.654], [6.386, 5.367, 19.678], [10.179, 7.128, 21.715], [4.928, 7.132, 21.694], [6.961, 5.352, 16.09], [8.051, 9.453, 15.991], [8.77, 5.383, 22.199], [4.195, 7.044, 17.744], [8.77, 1.884, 22.198], [0.938, 7.128, 23.293], [7.655, 7.135, 21.903], [6.178, 0.136, 23.286], [4.887, 8.885, 23.65], [5.01, 6.481, 15.722], [0.939, 3.627, 23.293], [2.399, 0.128, 21.893], [4.927, 3.631, 21.698], [1.009, 1.861, 19.887], [9.504, 6.738, 17.672], [3.848, 5.458, 19.965], [6.18, 3.634, 23.286], [3.789, 1.844, 20.14], [6.875, 7.22, 18.048], [7.327, 5.385, 23.716], [9.121, 3.722, 18.055], [2.402, 3.631, 21.896], [10.142, 8.884, 23.67], [7.659, 9.077, 18.192], [8.368, 2.139, 16.171], [2.089, 1.877, 23.711], [1.725, 2.593, 16.636], [6.18, 7.135, 23.283], [6.574, 0.236, 17.97], [2.029, 4.137, 14.493], [5.284, 7.196, 19.54], [7.729, 5.312, 18.125], [4.624, 9.83, 11.309], [3.519, 1.88, 22.179], [7.33, 1.887, 23.721], [7.651, 0.137, 21.904], [5.263, 3.552, 19.601], [7.327, 8.887, 23.717], [3.518, 5.383, 22.178], [5.13, 0.195, 19.562], [2.399, 7.13, 21.892], [8.769, 8.886, 22.197], [0.996, 8.934, 19.866], [9.472, 7.324, 15.042], [6.32, 8.97, 19.748], [4.926, 0.134, 21.698], [10.147, 1.877, 23.667], [10.178, 0.124, 21.712], [10.408, 7.23, 19.59], [7.8, 1.909, 18.179], [9.887, 10.067, 16.133], [10.45, 2.788, 15.166], [0.507, 8.626, 16.654], [0.62, 0.466, 12.9], [9.202, 0.127, 17.875], [2.479, 8.9, 18.185], [8.061, 6.205, 14.059], [6.154, 0.278, 14.453], [1.06, 6.061, 15.909], [8.39, 8.802, 11.652], [4.744, 1.555, 12.534], [7.432, 8.658, 13.509], [3.78, 0.279, 18.103], [6.603, 3.556, 17.935], [5.784, 8.314, 15.536], [3.847, 4.865, 16.327], [7.439, 3.54, 15.386], [6.34, 1.876, 19.811], [0.154, 0.544, 14.798], [3.178, 3.244, 15.679]]}, "structure_after_r2SCAN": {"cell_angstrom": [10.5, 10.5, 29.0], "elements": "Si O O O O O Si O O O O O Si Si O Si O O O Si O O O Si O Si Si Si O O Si Si O Si Si Si O O O Si Si O Si O O Si O O O O O Si O Si O O O O Si O Si O Si O O O O O O O O O O O O O O O Hf Hf O O O O O Hf Hf Hf Hf O O O O O O O Hf O Hf Hf O Hf O Hf Hf O O O O O Hf O O O O O O Hf O O O Hf O O Hf Hf O Hf O O Hf O Hf Hf O Hf O O O O O O Hf Hf Ga Gd O Ga O Gd Gd O O Gd O O O O O O Ga O O Ga", "tags": "11011111001111111000010010000111011000100000100000101010101000101110011111122212122121211121221121222221222111211212211212111112221221221112221111111111111111111111", "positions_angstrom": [[10.568, 3.031, 11.419], [3.657, 6.779, 14.596], [5.498, 1.942, 7.848], [5.302, 7.132, 11.475], [10.529, 2.162, 12.781], [3.56, 8.093, 9.742], [2.516, 6.926, 9.403], [1.755, 0.146, 17.695], [8.62, 5.064, 6.749], [3.021, 6.167, 8.055], [4.583, 1.696, 14.994], [6.767, 4.943, 11.281], [4.906, 8.386, 10.561], [5.52, 5.634, 12.116], [2.074, 6.665, 18.343], [10.855, 7.025, 16.086], [8.808, 6.576, 11.661], [2.45, 4.68, 5.846], [6.457, 4.384, 8.077], [3.416, 8.642, 6.31], [3.221, 0.674, 7.488], [8.308, 5.784, 9.269], [1.993, 8.897, 7.105], [6.089, 3.212, 7.026], [9.35, 4.272, 14.407], [8.752, 9.887, 7.371], [2.376, 6.126, 6.54], [6.188, 8.374, 7.86], [5.011, 3.895, 6.023], [3.907, 1.46, 9.959], [2.451, 5.707, 14.433], [5.748, 1.569, 13.889], [9.232, 0.253, 6.071], [8.305, 5.287, 10.82], [2.474, 4.994, 11.844], [0.744, 7.982, 7.632], [3.233, 3.182, 7.841], [9.786, 8.64, 7.543], [1.044, 7.601, 9.167], [7.53, 5.58, 7.864], [8.826, 3.444, 6.65], [0.48, 1.343, 7.688], [0.002, 1.269, 6.129], [3.533, 9.895, 5.279], [2.392, 5.834, 10.492], [3.462, 3.5, 6.242], [7.404, 2.807, 6.178], [4.726, 8.61, 7.243], [8.807, 0.345, 8.69], [3.287, 2.171, 5.335], [1.801, 5.997, 12.95], [3.953, 1.818, 8.39], [2.54, 0.608, 12.127], [2.821, 0.724, 5.882], [1.537, 3.727, 11.442], [9.991, 2.781, 5.722], [6.675, 2.887, 13.923], [9.069, 2.975, 8.192], [7.26, 9.285, 14.629], [6.768, 6.92, 7.442], [9.789, 1.638, 8.749], [0.836, 6.633, 6.702], [3.986, 0.748, 11.473], [7.237, 9.408, 7.197], [10.332, 9.746, 11.87], [10.403, 1.943, 10.194], [9.333, 4.075, 11.159], [3.229, 7.18, 5.628], [1.272, 0.677, 5.368], [4.114, 4.804, 12.034], [6.071, 5.852, 13.618], [6.179, 8.553, 9.486], [1.97, 4.037, 18.63], [9.765, 5.308, 19.703], [9.514, 1.709, 19.64], [10.701, 5.247, 23.35], [2.644, 5.252, 23.389], [8.212, 3.504, 21.581], [2.982, 1.736, 18.15], [1.496, -0.003, 22.97], [9.502, 8.683, 19.532], [10.738, 3.496, 21.392], [2.645, 8.746, 23.389], [4.389, 3.288, 17.903], [5.445, 5.258, 23.331], [10.992, 0.024, 19.25], [4.076, 8.751, 21.854], [10.803, 3.423, 19.334], [3.395, 5.184, 17.922], [4.377, 8.67, 19.696], [5.447, 1.758, 23.332], [6.907, 5.24, 19.41], [10.738, 6.998, 21.393], [5.486, 7.003, 21.372], [7.342, 5.276, 15.894], [8.5, 9.327, 15.742], [9.329, 5.254, 21.877], [4.695, 6.927, 17.497], [9.328, 1.754, 21.876], [1.496, 6.999, 22.971], [8.214, 7.006, 21.581], [6.736, 0.006, 22.964], [5.445, 8.756, 23.328], [5.408, 6.418, 15.521], [1.497, 3.498, 22.971], [2.958, -0.002, 21.571], [5.485, 3.502, 21.376], [1.532, 1.738, 19.588], [9.959, 6.645, 17.428], [4.386, 5.32, 19.672], [6.738, 3.505, 22.964], [4.328, 1.735, 19.826], [7.381, 7.093, 17.802], [7.885, 5.256, 23.394], [9.682, 3.594, 17.697], [2.96, 3.502, 21.574], [10.701, 8.754, 23.348], [8.163, 8.934, 17.946], [8.72, 2.008, 15.906], [2.647, 1.748, 23.389], [2.2, 2.527, 16.412], [6.738, 7.006, 22.961], [7.081, 0.093, 17.697], [2.522, 4.064, 14.215], [5.808, 7.075, 19.264], [8.241, 5.197, 17.885], [4.735, 9.784, 11.295], [4.077, 1.751, 21.857], [7.888, 1.758, 23.399], [8.21, 0.008, 21.582], [5.779, 3.429, 19.294], [7.885, 8.757, 23.395], [4.076, 5.253, 21.856], [5.65, 0.065, 19.258], [2.957, 7.001, 21.569], [9.328, 8.757, 21.875], [1.508, 8.82, 19.542], [9.985, 7.246, 14.79], [6.841, 8.848, 19.47], [5.484, 0.004, 21.375], [10.705, 1.748, 23.345], [10.736, -0.006, 21.39], [10.922, 7.122, 19.312], [8.285, 1.761, 17.912], [10.341, 9.907, 15.909], [10.805, 2.728, 15.096], [0.989, 8.491, 16.442], [0.837, 0.41, 12.787], [9.687, 0.004, 17.618], [2.996, 8.78, 17.854], [8.428, 6.187, 13.894], [6.609, 0.204, 14.199], [1.484, 5.875, 15.765], [8.668, 8.763, 11.343], [5.069, 1.525, 12.391], [7.82, 8.585, 13.265], [4.299, 0.172, 17.816], [7.146, 3.442, 17.679], [6.228, 8.232, 15.307], [4.264, 4.797, 16.046], [7.819, 3.481, 15.188], [6.859, 1.75, 19.502], [0.582, 0.462, 14.654], [3.636, 3.147, 15.42]]}, "run_times": ["melt and quench of 2 cells with the learned potential PET-MAD, 64 runs (164 atoms): 2,057 to 6,006 s each on 4 vCPUs (AMD EPYC, Intel Xeon).", "r²SCAN relaxation in VASP, 128 runs (164 atoms): 803 to 10,857 s each on 16 vCPUs (AMD EPYC, Intel Xeon).", "HSE06 single point in VASP, 4 runs (164 atoms): 1,574 to 2,315 s each on 16 vCPUs (AMD EPYC, Intel Xeon)."]}